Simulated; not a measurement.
{"formula": "Ag4Au2Sn", "space_group": "C2/m", "property": "electric field gradients and quadrupole couplings", "method": {"name": "r²SCAN", "program": "dft", "known_error": "These runs use's own PAW data, which differ from the ground state's."}, "notes": ["The gradients are for atoms at rest. Vzz is the tensor's principal value of largest size. A coupling is the size of eQVzz/h, for the isotope's tabulated quadrupole moment Q (Stone, IAEA, INDC(NDS)-0833, 2021).", "Spin–orbit coupling is left out, which can move the gradients at and beside Au and Sn. In our tests it moved some heavy elements' by next to nothing, and Bi's in Bi₂Se₃ by over half."], "caution": "Some of these results are doubtful; see the notes after them.", "structure": {"cell": {"a": 6.62, "b": 7.987, "c": 5.083, "beta": 103.34}, "sites": [["Ag", "8j", 0.1003, 0.3191, 0.7782], ["Au", "4i", 0.2242, 0, 0.5964], ["Sn", "2a", 0, 0, 0]], "relaxed_in": "r²SCAN", "starting_structure": "a calculated one from the Alexandria database"}, "values": {"sites": {"Ag": {"Vzz_1e21_V_per_m2": -4.04, "asymmetry": 0.48}, "Au": {"Vzz_1e21_V_per_m2": -10.5, "asymmetry": 0.36, "Vzz_axis": "at 29° to its shortest bond (to Sn)", "isotope": "197Au", "quadrupole_coupling_size_MHz": 139, "highest_NQR_line_MHz": 71.1}, "Sn": {"Vzz_1e21_V_per_m2": 10.8, "asymmetry": 0.12}}}, "ground_state": {"method": "r²SCAN", "program": "dft", "energy_above_hull_meV_per_atom": 78, "magnetic_order": "none"}, "notes_on_the_results": {"notes": ["By Löwdin's projections in the DFT code, Au's d orbitals hold 9.77 electrons, and dxy + dx²−y² − (dxz + dyz)/2 − dz² is +0.03, with z along the axis of Vzz. These counts move charge from anions to cations, so they compare only between sites with like neighbours, and to about 0.03 electron. A positive imbalance makes Vzz more positive, but uneven p orbitals, which aren't counted, often outweigh it.", "The gradient at Au is less sure than the known error says. Those of linear gold(I) were 11 to 38% too small, and those of square-planar gold(III) up to 1.9 mm/s off, most of all where the measured one is near zero.", "At Ag and Sn, a coarser mesh of k-points may change the gradient by up to a quarter, or by 0.04 × 10²¹ V/m² where it is small.", "The remaining notes are on the crystal's structure and ground state.", "The crystal's relaxation moved far from the starting structure."]}, "run_times": {"this_property": ["r²SCAN single point with electric field gradients (7 atoms, 3,024 k-points): 35 s on 16 vCPUs (Intel Xeon).", "r²SCAN single point with electric field gradients on a coarser k-mesh as a check (7 atoms, 1,536 k-points): 68 s on 4 vCPUs (Intel Xeon).", "r²SCAN single point (7 atoms, 672 k-points): 74 s on 4 vCPUs (Intel Xeon).", "Together these used 19 vCPU-minutes."]}}